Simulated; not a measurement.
{"formula": "(NH4)4Rh(NO3)Cl6", "space_group": "R32", "property": "refractive index and optical absorption", "method": {"name": "r²SCAN+rVV10 by independent particles, moved to HSE06's gap, without excitons, local fields, phonons or spin–orbit coupling", "program": "dft", "known_error": "In our tests on three crystals of molecules or rare-gas atoms the refractive index was 6 to 9% too high, partly because their relaxed cells are denser than the measured ones."}, "notes": ["If this gap lies between the filled and the empty d levels of Rh, excitations within that shell can absorb light far below it.", "The onsets rest on HSE06's gap, which is too narrow in such crystals, and leave out excitons, which lower a real edge and so take back much of that error, or reverse it. In our two tests, that gap lay 0.3 and 0.4 eV above the measured edge of absorption.", "Coordinates of k are in the reciprocal axes of the conventional cell.", "The remaining notes are on the crystal's structure and ground state.", "In a crystal of molecules, the gap in r²SCAN+rVV10 was typically 35 to 45% narrower than by G₀W₀ in our tests."], "caution": "Some of these results are doubtful; see the notes after them.", "structure": {"cell": {"a": 6.821, "c": 24.566}, "sites": [["Rh", "3a", 0, 0, 0], ["O", "9e", 0.8163, 0, 0.5], ["N", "3b", 0, 0, 0.5], ["N", "6c", 0, 0, 0.1674], ["N", "6c", 0, 0, 0.379], ["H", "6c", 0, 0, 0.1256], ["H", "6c", 0, 0, 0.3372], ["H", "18f", 0.0015, 0.1445, 0.3916], ["H", "18f", 0.091, 0.1646, 0.1805], ["Cl", "18f", 0.0132, 0.4995, 0.6094]], "relaxed_in": "r²SCAN+rVV10", "starting_structure": "a measured one from the Crystallography Open Database"}, "values": {"refractive_index_at_long_wavelengths": 1.79, "electronic_permittivity": 3.2, "refractive_index_at_589_nm": 1.83, "refractive_index_at_589_nm_by_polarisation": {"across c": 1.85, "along c": 1.79}, "birefringence_at_long_wavelengths": 0.061, "birefringence_at_589_nm": 0.066, "abbe_number": 25, "onset_of_direct_absorption_at_1_per_μm_eV": 3.68, "onset_above_band_gap_eV": 0.22, "onset_of_direct_absorption_at_10_per_μm_eV": 4.8, "direct_absorption_at_589_nm_per_μm": 0, "efficiency_of_an_ideal_solar_cell_0.5_μm_thick_by_direct_absorption_percent": 0.8}, "ground_state": {"method": "r²SCAN+rVV10", "program": "dft", "energy_above_hull_meV_per_atom": 97, "magnetic_order": "none"}, "notes_on_the_results": {"notes": ["Every transition is moved up by 1.38 eV, which makes the least direct gap 3.47 eV, as in HSE06. That is also its band gap.", "The transition across r²SCAN+rVV10's least direct gap, at the zone-boundary point k = (0.5, 0, 0.5), is forbidden or nearly so: its Kane energy 2|p|²/m is under 0.01 eV. The first transition at that point whose mean Kane energy is 1 eV or more lies 2.77 eV higher.", "Some polarisation reaches 1 per μm at 3.56 eV, and at 3.70 eV all of them do, a spread of 0.14 eV. By axis, it is first reached at 3.70 eV across c and 3.56 eV along c.", "Up to 10 eV, the mean ε₂, smoothed by 0.1 eV, has peaks of 3.4 at 5.2 eV and 4.7 at 7.1 eV.", "Spin–orbit coupling, which is left out, narrows the band gap by 0.06 eV, and may move the onsets by as much."]}, "run_times": {"this_property": ["HSE06 single point with band energies (31 atoms, 36 k-points, bands at 3 k-points): 35 s on 16 vCPUs (AMD EPYC).", "r²SCAN+rVV10 single point with independent-particle optics (31 atoms, 4×4×4 k-mesh, 143 bands, k·p interpolation between the k-points): 2.0 min on 4 vCPUs (Intel Xeon).", "r²SCAN+rVV10 single point with independent-particle optics (31 atoms, 4×4×4 k-mesh, 1 k-point for the optics, 47 empty bands): 84 s on 4 vCPUs (Intel Xeon).", "Together these used 23 vCPU-minutes."]}}